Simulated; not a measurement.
{"formula": "Fe5Ga2Al", "space_group": "I4/mmm", "property": "magnetocrystalline anisotropy and orbital moments", "method": {"name": "r²SCAN with spin–orbit coupling, in the projected form, by second variation, summed by tetrahedra, without the spins' canting", "program": "dft", "known_error": "On 20 ferromagnetic metals in our tests, given their measured structures and orders, it had the measured easy direction for 16 and the anisotropy constant within a factor of two for 10, but another order can reverse its sign. r²SCAN has no unique form for spins that can tilt. On 60 random magnets with small cells, in the DFT code but with smearing, older PAW data and coarser k-meshes, the spin–orbit part in its multicollinear form, which we trust less, differed from the projected form's by a median of 21%, and had the other sign for 6."}, "notes": ["These values belong to the calculated collinear order, which may well not be the real one, and another order would have others.", "The anisotropy field is 2K/M, the magnetic hardness is √(K/μ₀M²), and the bound on the energy product is for a coercivity as large as that field.", "The anisotropy is for 0 K, and includes the dipolar energy. We haven't tested the orbital moments against measurements.", "An element's sites are numbered as they come in the structure.", "The remaining notes are on the crystal's structure and ground state.", "r²SCAN puts the magnetic metals Cr, Fe and Co too low in energy beside many of their compounds, so one that has been made can seem unstable, most of all where that element is among its competing phases.", "r²SCAN can give a metal moments that are too large, or that the real one lacks, and can choose the wrong order."], "values": {"anisotropy_constant_MJ_per_m3": 2.22, "anisotropy_energy_meV_per_magnetic_atom": 0.28, "easy_axis": "c", "direction_is_clear_of_the_k_point_error": true, "anisotropy_field_T": 3.9, "magnetic_hardness_parameter": 1.18, "bound_on_the_energy_product_kJ_per_m3": 398, "spin_magnetisation_T": 1.41, "orbital_moments_μB": {"spins along c": {"Fe1": 0.044, "Fe2": 0.078, "Ga": -0.004, "Al": -0.004}, "spins along a": {"Fe1": 0.049, "Fe2": 0.072, "Ga": -0.002, "Al": -0.001}}}, "structure": {"cell": {"a": 4.345, "c": 10.667}, "sites": [["Fe", "2a", 0, 0, 0], ["Fe", "8g", 0, 0.5, 0.1236], ["Ga", "4e", 0, 0, 0.2447], ["Al", "2b", 0, 0, 0.5]], "relaxed_in": "r²SCAN", "starting_structure": "a calculated one from the Alexandria database"}, "ground_state": {"method": "r²SCAN", "program": "dft", "energy_above_hull_meV_per_atom": 91, "magnetic_order": "ferromagnetic"}, "notes_on_the_results": {"notes": ["Spin–orbit coupling is added to the collinear state by second variation. In r²SCAN the spin moments within atomic spheres are Fe1 2.74, Fe2 2.54, Ga −0.09, Al −0.09 μB.", "The easy axis is c. Spins at right angles to it, along a, cost 0.278 meV per magnetic atom more, so K = 2.22 MJ/m³, to within about 0.31 from the k-points and how they are summed.", "In meV per magnetic atom, the energy along a less that along c is made of +0.193 from spin–orbit coupling in second variation with smearing, +0.078 from removing the smearing and +0.007 from the dipolar fields between the atoms (without a sample's shape). Half the change in each element's spin–orbit energy is Fe +0.153, Ga +0.032, Al +0.001. That splits what two elements cause together equally between them, and would add up to the first part if second order were exact.", "Orbital moments are means over a site's atoms, projected on orthogonalised (Löwdin) atomic orbitals, in second variation, and positive where parallel to the atom's spin.", "The dipolar part is summed over the spin density of the run without spin–orbit coupling. It leaves out each atom's field on itself, taking an atom to be all the points that lie nearest to it.", "In its projected form, r²SCAN sees the spin density only along the direction that is being tested, so a tilt of the spins away from that direction has no exchange field. Symmetry lets the spins cant when they lie along some of these directions. The projected form leaves out the energy of that canting, which can exceed the whole anisotropy, and reverse its sign.", "The finest k-mesh has 11,664 points. The directions' energies are summed on it by tetrahedra, which have no smearing but converge more slowly with the k-mesh. The density, the spin and orbital moments and the elements' shares have a Gaussian smearing of 0.1 eV. The PAW data and the cutoff, of 561 eV, are the defaults of the DFT code."]}, "run_times": {"this_property": ["r²SCAN single point (8 atoms, 432 k-points, spin-polarised): 15 s on 4 vCPUs (Intel Xeon).", "NumPy and SciPy, dipolar sum over the spin density: 4 s on 4 vCPUs (Intel Xeon).", "r²SCAN single point with force-theorem magnetic anisotropy, continued from the converged state, 2 runs (8 atoms, 432 k-points, spin-polarised): 2.3 min (3,456-point k-mesh for the non-self-consistent bands) and 4.0 min (11,664-point k-mesh for the non-self-consistent bands) on 4 vCPUs (Intel Xeon).", "Together these used 26 vCPU-minutes."]}}